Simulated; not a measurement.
{"material": "amorphous La₀.₅Sc₀.₅O₀.₉₁N₀.₃₉ on GaN", "family": "amorphous insulators on GaN and silicon carbide", "design": {"channel": "GaN", "host": "La", "guest": "Sc", "share": 0.5, "nitrogen": 0.3}, "what": "one cell of amorphous La₀.₅Sc₀.₅O₀.₉₁N₀.₃₉", "formula": "La21Sc21N16O39", "method": "Quenched from the melt with the learned potential PET-MAD, which also gave the vibrations, and relaxed with its cell in r²SCAN (our DFT code). The gap with vibrations is from one snapshot, so its difference from the gap at rest is noisy. A gap is at Γ. It passes over one filled level for every 20 anions, and up to as many empty ones that are spread over fewer than ten atoms. The optical permittivity is from r²SCAN in VASP.", "check_against_measurements": {"summary": "Barriers for holes were compared with 18 photoemission values from three groups, mostly of simple oxides on GaN. A change of insulator within one group's values was 0.63 eV off, against 1.03 eV for predicting no change, but among the metal oxides alone it was hardly better than predicting no change. Barriers for electrons failed the same check (1.6 eV off, no better than no change), and oxynitrides, the interface's own dipole and the other properties are unchecked.", "properties": {"barrier for holes": {"bar": "missed, with an error in a change of 0.63 eV, where 0.5 was allowed and predicting no change gives 1.03", "least_change_taken_as_resolved": "0.65 eV"}}, "failed": {"barrier for electrons": "an error in a change of 1.63 eV, against a bar of 0.50 and 1.60 for predicting no change"}}, "known_limit": "Against 12 measured cases on GaN and SiC, ten of this method's conduction edges were within about 0.8 eV, as often high as low. MgO's was about 3 eV too low, and that of an oxide of Al and Ti 1.5 eV too high. So a change in the barrier for electrons between insulators was no better than predicting none.", "caveats": ["By our own rule, a cell is partly crystallised if its cations' strongest Bragg peak is over half a perfect crystal's. Glassy ones have 0.15 to 0.4 of it, and some lie between.", "The hybrid's gaps of these glasses can miss those of real films by about 2 eV either way. Silica's is 9.9 eV against a measured 8.9 (Afanas'ev and Stesmans, 2000), and MgO's barriers on GaN are 2.3 eV for holes and 0.1 for electrons, against a measured 1.2 and 2.8 (Supardan and colleagues, 2019)."], "quench_ps": 13.8, "partly_crystallised": false, "density_g_cm3": 5.055, "optical_permittivity_zz": 4.976, "gap_ev": {"r2scan": 2.711, "hse06": 3.47, "dielectric_dependent_pbe0": 3.844, "dielectric_dependent_pbe0_with_vibrations": 3.678}, "cations": {"La": {"anions_around": 6.143, "median_bond_angstrom": 2.462}, "Sc": {"anions_around": 5.0, "median_bond_angstrom": 2.108}}, "largest_force_left_ev_angstrom": 0.031, "structure_from_learned_potential": {"lattice_angstrom": [[11.556, 0.0, 0.0], [0.0, 11.556, 0.0], [0.0, 0.0, 11.556]], "sites_fractional": [["La", 0.2928, 0.7055, 0.4144], ["O", 0.3949, 0.413, 0.5617], ["La", 0.2416, 0.6662, 0.1167], ["O", 0.2639, 0.8763, 0.0403], ["O", 0.7042, 0.3705, 0.2293], ["O", 0.0139, 0.7411, 0.7678], ["La", 0.8005, 0.3696, 0.4025], ["La", 0.855, 0.1081, 0.5535], ["La", 0.1946, 0.8039, 0.863], ["La", 0.6372, 0.4064, 0.9116], ["La", 0.9448, 0.7886, 0.192], ["Sc", 0.5371, 0.4304, 0.1903], ["Sc", 0.9668, 0.3064, 0.8355], ["O", 0.5284, 0.2176, 0.5737], ["O", 0.3587, 0.0661, 0.5052], ["O", 0.6704, 0.0101, 0.5762], ["Sc", 0.5194, 0.6868, 0.1974], ["O", 0.7788, 0.9163, 0.2513], ["La", 0.6148, 0.132, 0.7327], ["O", 0.9439, 0.0075, 0.9242], ["O", 0.9104, 0.9586, 0.4435], ["N", 0.6718, 0.4874, 0.5149], ["O", 0.9793, 0.1875, 0.3948], ["O", 0.5326, 0.5136, 0.7517], ["Sc", 0.5063, 0.88, 0.8923], ["N", 0.6308, 0.7771, 0.825], ["La", 0.5456, 0.0747, 0.4234], ["Sc", 0.6676, 0.6848, 0.9775], ["O", 0.1023, 0.1977, 0.8873], ["Sc", 0.3724, 0.2059, 0.195], ["O", 0.6367, 0.7002, 0.3247], ["N", 0.4739, 0.7302, 0.5421], ["Sc", 0.6685, 0.928, 0.1072], ["N", 0.1942, 0.8639, 0.5056], ["O", 0.2842, 0.0527, 0.2333], ["La", 0.3516, 0.909, 0.6338], ["Sc", 0.0346, 0.0625, 0.782], ["O", 0.9248, 0.9689, 0.6819], ["N", 0.5359, 0.2792, 0.0848], ["Sc", 0.5706, 0.3879, 0.615], ["Sc", 0.8087, 0.1048, 0.9754], ["O", 0.2606, 0.2739, 0.7105], ["Sc", 0.2808, 0.1348, 0.8268], ["O", 0.1822, 0.5178, 0.4481], ["La", 0.0879, 0.3586, 0.5767], ["N", 0.2668, 0.3513, 0.2129], ["N", 0.385, 0.7743, 0.7938], ["La", 0.3449, 0.4521, 0.771], ["O", 0.9954, 0.4499, 0.7455], ["O", 0.9174, 0.7117, 0.3877], ["Sc", 0.639, 0.1992, 0.2084], ["N", 0.974, 0.4241, 0.2807], ["O", 0.4416, 0.0436, 0.8016], ["N", 0.4426, 0.5386, 0.3108], ["O", 0.4849, 0.285, 0.8353], ["N", 0.2168, 0.2637, 0.444], ["N", 0.538, 0.8209, 0.0649], ["La", 0.1968, 0.3429, 0.022], ["N", 0.6518, 0.034, 0.9416], ["O", 0.0557, 0.225, 0.1409], ["O", 0.0679, 0.7257, 0.0307], ["N", 0.3169, 0.1575, 0.009], ["La", 0.9936, 0.5891, 0.902], ["N", 0.5743, 0.5544, 0.0684], ["Sc", 0.348, 0.2357, 0.5601], ["La", 0.8111, 0.5439, 0.6608], ["Sc", 0.5523, 0.5996, 0.4405], ["N", 0.1923, 0.9892, 0.7765], ["La", 0.0075, 0.8126, 0.5681], ["Sc", 0.5202, 0.6916, 0.7133], ["O", 0.0242, 0.9745, 0.2228], ["La", 0.1332, 0.0463, 0.0657], ["O", 0.4929, 0.2457, 0.3186], ["La", 0.8225, 0.8468, 0.8132], ["O", 0.545, 0.0381, 0.199], ["La", 0.7435, 0.8173, 0.4425], ["Sc", 0.025, 0.5649, 0.3727], ["O", 0.121, 0.673, 0.2661], ["La", 0.1726, 0.0402, 0.4006], ["N", 0.3668, 0.7755, 0.241], ["O", 0.8173, 0.2676, 0.9221], ["O", 0.7837, 0.5674, 0.8862], ["O", 0.8019, 0.1434, 0.1439], ["O", 0.9366, 0.4804, 0.5143], ["O", 0.8078, 0.741, 0.6223], ["Sc", 0.8813, 0.0581, 0.288], ["O", 0.7918, 0.7972, 0.0339], ["O", 0.2289, 0.5292, 0.9219], ["O", 0.7029, 0.3264, 0.7125], ["Sc", 0.3925, 0.9198, 0.1541], ["Sc", 0.0992, 0.2952, 0.2948], ["La", 0.8842, 0.3458, 0.1187], ["O", 0.7344, 0.1583, 0.3727], ["Sc", 0.4893, 0.1608, 0.9671], ["O", 0.9798, 0.2082, 0.6851], ["O", 0.0071, 0.4074, 0.9796], ["Sc", 0.3197, 0.4176, 0.3791]]}, "structure_after_r2scan": {"lattice_angstrom": [[11.252, 0.532, 0.093], [0.532, 11.622, -0.524], [0.093, -0.524, 11.881]], "sites_fractional": [["La", 0.292, 0.6984, 0.3903], ["O", 0.3687, 0.4061, 0.5932], ["La", 0.2629, 0.6711, 0.0909], ["O", 0.303, 0.8831, 0.0109], ["O", 0.698, 0.3749, 0.2488], ["O", 0.9932, 0.7361, 0.7726], ["La", 0.8165, 0.3735, 0.4101], ["La", 0.8493, 0.1351, 0.5665], ["La", 0.1753, 0.8123, 0.8518], ["La", 0.6504, 0.3967, 0.8978], ["La", 0.9613, 0.7941, 0.1924], ["Sc", 0.5409, 0.4387, 0.1809], ["Sc", 0.9719, 0.3224, 0.8352], ["O", 0.5162, 0.2103, 0.5722], ["O", 0.3536, 0.0565, 0.5021], ["O", 0.6591, 0.9989, 0.5511], ["Sc", 0.5412, 0.6957, 0.1941], ["O", 0.778, 0.919, 0.2474], ["La", 0.599, 0.1098, 0.7181], ["O", 0.957, 0.0057, 0.9321], ["O", 0.9203, 0.9756, 0.4484], ["N", 0.6691, 0.4895, 0.5357], ["O", 0.969, 0.1933, 0.3848], ["O", 0.5309, 0.4927, 0.7574], ["Sc", 0.4715, 0.862, 0.8919], ["N", 0.6215, 0.7551, 0.8159], ["La", 0.5395, 0.076, 0.4118], ["Sc", 0.669, 0.6793, 0.9645], ["O", 0.0993, 0.2023, 0.8935], ["Sc", 0.3748, 0.1947, 0.1902], ["O", 0.6473, 0.6924, 0.3286], ["N", 0.4645, 0.7172, 0.5428], ["Sc", 0.6762, 0.9297, 0.0983], ["N", 0.1897, 0.8662, 0.4979], ["O", 0.2784, 0.0574, 0.229], ["La", 0.3503, 0.8988, 0.6221], ["Sc", 0.0211, 0.073, 0.789], ["O", 0.8935, 0.9924, 0.6949], ["N", 0.5395, 0.2754, 0.0948], ["Sc", 0.5691, 0.3781, 0.6128], ["Sc", 0.8131, 0.111, 0.9831], ["O", 0.2715, 0.2503, 0.7267], ["Sc", 0.2747, 0.1228, 0.8348], ["O", 0.1882, 0.533, 0.439], ["La", 0.1219, 0.4239, 0.5849], ["N", 0.2585, 0.3407, 0.2256], ["N", 0.3688, 0.7611, 0.7862], ["La", 0.3498, 0.4211, 0.7976], ["O", 0.0056, 0.4637, 0.7567], ["O", 0.9355, 0.7272, 0.3846], ["Sc", 0.6396, 0.2091, 0.2227], ["N", 0.9674, 0.4263, 0.2827], ["O", 0.4413, 0.0213, 0.806], ["N", 0.445, 0.5321, 0.3177], ["O", 0.4982, 0.2682, 0.8481], ["N", 0.2022, 0.2736, 0.4534], ["N", 0.5535, 0.8171, 0.0659], ["La", 0.1863, 0.3466, 0.0426], ["N", 0.6694, 0.025, 0.9424], ["O", 0.0524, 0.2273, 0.1409], ["O", 0.086, 0.7532, 0.0269], ["N", 0.3199, 0.159, 0.0123], ["La", 0.9824, 0.6045, 0.9177], ["N", 0.5848, 0.5533, 0.0658], ["Sc", 0.3329, 0.2281, 0.5658], ["La", 0.8125, 0.5745, 0.6651], ["Sc", 0.5636, 0.5964, 0.4357], ["N", 0.182, 0.9846, 0.768], ["La", 0.0046, 0.832, 0.5691], ["Sc", 0.5077, 0.6654, 0.7052], ["O", 0.0312, 0.9751, 0.2234], ["La", 0.1311, 0.0465, 0.0677], ["O", 0.4716, 0.2542, 0.3307], ["La", 0.8035, 0.8608, 0.8136], ["O", 0.5398, 0.0475, 0.1889], ["La", 0.7454, 0.8241, 0.4384], ["Sc", 0.0322, 0.57, 0.359], ["O", 0.1291, 0.6529, 0.2374], ["La", 0.1649, 0.0358, 0.3984], ["N", 0.3736, 0.7817, 0.2309], ["O", 0.8268, 0.2644, 0.9211], ["O", 0.7814, 0.5456, 0.8735], ["O", 0.804, 0.1436, 0.1508], ["O", 0.9466, 0.5046, 0.5147], ["O", 0.8073, 0.7584, 0.6107], ["Sc", 0.8757, 0.0644, 0.2973], ["O", 0.8098, 0.7735, 0.0116], ["O", 0.2303, 0.5188, 0.9453], ["O", 0.7005, 0.2837, 0.6921], ["Sc", 0.4001, 0.9213, 0.1499], ["Sc", 0.0984, 0.2903, 0.302], ["La", 0.8754, 0.3547, 0.1235], ["O", 0.7256, 0.1665, 0.378], ["Sc", 0.5021, 0.155, 0.9715], ["O", 0.9804, 0.2126, 0.6924], ["O", 0.9926, 0.4258, 0.9902], ["Sc", 0.3351, 0.3995, 0.3721]]}, "run_times": ["r²SCAN and HSE06 on the channel's crystal in our DFT code (4 atoms): 11 s on 16 vCPUs (Intel Xeon).", "melt, quench and vibrations of the glass with PET-MAD, 6 runs (97 atoms): 1,672 to 2,139 s each on 4 vCPUs (AMD EPYC).", "r²SCAN relaxation of the glass in our DFT code, 6 runs (97 atoms): 268 to 889 s each on 16 vCPUs (AMD EPYC).", "levels of the glass in our DFT code, once with HSE06 and twice with dielectric-dependent PBE0, 6 runs (97 atoms): 283 to 752 s each on 16 vCPUs (AMD EPYC).", "melt and quench of the insulator on the channel with PET-MAD, 10 runs (282 atoms): 1,044 to 1,842 s each on 16 vCPUs (AMD EPYC, Intel Xeon).", "r²SCAN relaxation of the stack in our DFT code, 10 runs (372 atoms): 539 to 1,372 s each on 16 vCPUs (AMD EPYC, Intel Xeon)."]}